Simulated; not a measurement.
{"formula": "Ca3MgGa2", "space_group": "P4/mmm", "property": "orbital make-up of the electronic states", "method": {"name": "r²SCAN, with Löwdin's projections of the states", "program": "our DFT code", "known_error": "In our tests on 61 crystals, our DFT code and VASP agreed within 0.05 eV on a centre and 1 point on a share nine times in ten, but another choice of orbitals often changes a share by 10 to 60% of itself, and typically moves a centre by 0.1 eV, or by 0.3 for an early metal's d and 0.7 for a metal's p."}, "notes": ["Our DFT code projects the states on free atoms' orbitals, made orthogonal by Löwdin's method, and our own script averages over energy, so counts and shares are approximate.", "A shell's centre is the mean energy of the middle 80% of its filled states, over all its element's atoms, and its marks are the means around their 10% and 90% points. Its count includes its share of the bonds, so a formally empty shell has one too.", "Energies are from the Fermi level, and states are counted down to −17 eV. A shell may have gaps between its marks, so its centre is a mean and needn't be a level. Weight in a distant band can pull a mark far out, and the centre too.", "Densities of states are of both spins, and are converged to about 5%, except beside narrow peaks and in dips. Those at the Fermi level are averaged over about 0.1 eV, so beside a steep edge they take in its tail.", "The rest of the states lies in shells that aren't named, such as most elements' outer s, or in no orbital, as between the atoms. Most metals' empty p shells aren't projected on, so their neighbours' counts and shares take in part of that weight.", "The empty d shell of Ca is projected on for the shares, and not for the counts.", "The d shell of Ca is wide enough to take in part of the neighbours' states, so its weight at the Fermi level can be too high."], "values": {"filled_shells": {"Ga 4s": {"electrons_per_atom": 1.6, "centre_eV": -5.83, "lower_mark_eV": -7.0, "upper_mark_eV": -3.0}, "Ga 4p": {"electrons_per_atom": 2.9, "centre_eV": -1.41, "lower_mark_eV": -3.7, "upper_mark_eV": -0.4}}, "states_at_the_fermi_level_per_eV_per_atom": 0.53, "mean_states_per_eV_per_atom_in_ranges_from_the_fermi_level": {"−1.5 to 0 eV": 0.59, "−0.3 to 0 eV": 0.49, "0 to 0.3 eV": 0.48, "0 to 1.5 eV": 0.5}, "shares_at_the_fermi_level_percent": {"Ca 3d": 41, "Ga 4p": 36, "Ga 4s": 2, "the rest": 21}, "states_at_the_fermi_level_per_eV_per_atom_of_its_element": {"Ca 3d": 0.44, "Ga 4s": 0.027, "Ga 4p": 0.58}}, "structure": {"cell": {"a": 3.672, "c": 11.763}, "sites": [["Ca", "1a", 0, 0, 0], ["Ca", "2g", 0, 0, 0.3057], ["Mg", "1d", 0.5, 0.5, 0.5], ["Ga", "2h", 0.5, 0.5, 0.1584]], "relaxed_in": "r²SCAN", "starting_structure": "a calculated one from the Alexandria database"}, "ground_state": {"method": "r²SCAN", "program": "our DFT code", "energy_above_hull_meV_per_atom": 53, "magnetic_order": "none"}, "notes_on_the_results": {"notes": ["Within 1.5 eV of the Fermi level the density of states, per eV and atom and averaged over about 0.1 eV, is highest (0.74) at −1.10 eV. Within 1.5 eV of the Fermi level it is lowest (0.41) at +0.35 eV."]}, "run_times": {"this_property": ["Our DFT code, r²SCAN single point with density of states, 2 runs (6 atoms, 300 k-points, 1,944-point k-mesh for the density of states): 36 to 37 s each on 4 vCPUs (AMD EPYC).", "Of these, the runs added for the analysis of the shells (methods run: r²SCAN) used 2.5 vCPU-minutes.", "Of these, the runs added for the analysis of the Fermi level (methods run: r²SCAN) used 2.4 vCPU-minutes.", "A calculation may also rest on runs that weren't added for it."]}}